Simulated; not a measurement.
{"formula": "Ni2ZrSnO6", "space_group": "R3", "property": "lattice thermal conductivity", "of": {"temperature_K": 300}, "method": {"name": "the phonons' Boltzmann equation with three-phonon, four-phonon and isotope scattering but none by spins, and wave-like tunnelling between branches, on forces from r²SCAN+U", "program": "The DFT code, phono3py 4.13 and FourPhonon 1.3, with our own scripts for the force constants", "known_error": "In our test of r²SCAN near 300 K on 44 crystals that are bonded in three dimensions, it lay typically 13% above single crystals' measured values and 50% above polycrystals', and one in ten was off by a factor of 2. None of those was a metal or a magnet, or held hydrogen."}, "notes": ["The conductivity is a mean over directions, for the perfect lattice as it is at 0 K, whether or not that survives to this temperature.", "The force constants were fitted to the forces in 142 randomly displaced supercells, with Born charges found by perturbation theory with PBEsol+U, on the crystal as relaxed in that, with a U of 6.2 eV on Ni.", "The forces are those of the ferrimagnetic state that was calculated, at 0 K. Heat that the spins carry is left out, and so is their scattering of phonons. That scattering would lower the lattice's part, above all where the spins are disordered. In our test at 300 K, MnF₂, MnO and MnTe, and NiO and Fe₂O₃ with a U, came out at 0.7 to 1.4 times their measured conductivities, but Cr₂O₃ at 3.4 times.", "The strongest bonds set the cubic forces' share, which says little of a loosely held atom.", "The carriers' medians are weighted by the heat that each mode carries, and that of the free path needn't be the product of the other two. These medians follow whichever modes still carry the heat, so more scattering can raise them.", "Branches are counted from the lowest at each wavevector.", "The phonons' mesh has 1,089 wavevectors, and a listed mode's share of the heat is that of all its equivalent wavevectors together. The modes nearest Γ also stand for the longer waves that the mesh misses, so their shares, and those of the lowest frequencies, depend on the mesh.", "Tunnelling between branches is in the conductivity, and is left out of the shares of the heat and of the medians.", "The crystal is taken as perfectly ordered, and any mixing of its elements on one kind of site, as in a solid solution, would usually lower the conductivity, and greatly if their masses differ widely.", "An element's sites are numbered in the order in which the structure lists them.", "The heat capacity and the diffusivity too are the vibrations' alone.", "Wavevectors q are in the reciprocal axes of the conventional cell.", "The values leave out spin–orbit coupling.", "The remaining notes are on the crystal's structure and ground state.", "In our tests on oxides of divalent Mn or Ni, the gap in r²SCAN with a U was mostly too narrow, by up to 1.8 eV.", "r²SCAN+U can choose the wrong magnetic order, or give one to a crystal that really has none."], "structure": {"cell": {"a": 5.228, "c": 14.203}, "sites": [["Ni", "3a", 0, 0, 0], ["Ni", "3a", 0, 0, 0.4963], ["Zr", "3a", 0, 0, 0.2043], ["Sn", "3a", 0, 0, 0.7007], ["O", "9b", 0.0014, 0.6995, 0.6005], ["O", "9b", 0.0303, 0.3604, 0.7653]], "relaxed_in": "r²SCAN+U (U = 2.4 eV on Ni)", "starting_structure": "a calculated one from the Alexandria database"}, "values": {"conductivity_W_per_m_K": 13, "conductivity_by_axis_W_per_m_K": {"a": 13, "b": 13, "c": 14}, "isotopically_pure_conductivity_W_per_m_K": 13, "conductivity_in_100_nm_grains_W_per_m_K": 6.9, "conductivity_by_axis_within_one_100_nm_grain_W_per_m_K": {"a": 6.8, "b": 6.8, "c": 7.1}, "frequency_below_which_heat_is_carried_in_100_nm_grains_cm-1": {"50%": 95, "90%": 226}, "percent_of_heat_by_the_lowest_three_branches_in_100_nm_grains": 76, "lattice_thermal_diffusivity_mm2_per_s": 4.6, "isochoric_heat_capacity_MJ_per_m3_K": 2.87, "heat_carriers": {"median_free_path_nm": 89, "median_speed_km_per_s": 3.4, "median_lifetime_ps": 19, "percent_of_heat_capacity_that_carries_half_the_heat": 0.6}, "frequency_below_which_heat_is_carried_cm-1": {"50%": 69, "90%": 170}, "percent_of_heat_by_frequency_cm-1": {"0 to 25": 5, "25 to 50": 28, "50 to 75": 23, "75 to 100": 16, "100 to 125": 10, "125 to 150": 5, "150 to 175": 2, "175 to 200": 1, "200 to 225": 3, "225 to 250": 2, "over 250": 3}, "percent_of_heat_by_branch": {"1": 37, "2": 24, "3": 26, "4": 2, "5": 1, "6": 2, "7 to 30": 9}, "modes_that_carry_the_most_heat": [{"branch": 3, "at": "q = (1/11, 0, 0)", "equivalent_wavevectors": 6, "frequency_cm-1": 46, "speed_km_per_s": 6.9, "lifetime_ps": 57, "percent_of_heat": 6.9}, {"branch": 1, "at": "q = (1/11, 0, 0)", "equivalent_wavevectors": 6, "frequency_cm-1": 24, "speed_km_per_s": 3.5, "lifetime_ps": 160, "percent_of_heat": 5.2}, {"branch": 1, "at": "q = (1/11, 0, 1/3)", "equivalent_wavevectors": 6, "frequency_cm-1": 35, "speed_km_per_s": 3.4, "lifetime_ps": 150, "percent_of_heat": 4.3}, {"branch": 3, "at": "q = (0, 0, 1/3)", "equivalent_wavevectors": 2, "frequency_cm-1": 50, "speed_km_per_s": 6.3, "lifetime_ps": 80, "percent_of_heat": 3.7}, {"branch": 1, "at": "q = (0, 1/11, 1/3)", "equivalent_wavevectors": 6, "frequency_cm-1": 35, "speed_km_per_s": 3.4, "lifetime_ps": 120, "percent_of_heat": 3.6}, {"branch": 2, "at": "q = (1/11, 0, 0)", "equivalent_wavevectors": 6, "frequency_cm-1": 26, "speed_km_per_s": 3.9, "lifetime_ps": 77, "percent_of_heat": 3.0}, {"branch": 3, "at": "q = (1/11, 0, 1/3)", "equivalent_wavevectors": 6, "frequency_cm-1": 70, "speed_km_per_s": 6.5, "lifetime_ps": 23, "percent_of_heat": 2.5}, {"branch": 2, "at": "q = (0, 1/11, 1/3)", "equivalent_wavevectors": 6, "frequency_cm-1": 38, "speed_km_per_s": 3.6, "lifetime_ps": 64, "percent_of_heat": 2.2}], "heat_capacity_weighted_anharmonic_linewidth_percent_of_frequency": 1.6, "cubic_forces_at_classical_thermal_displacements_percent_of_harmonic": 15, "four_phonon_percent_of_heat_carrying_phonons_scattering": 3, "tunnelling_percent_of_conductivity": 2}, "ground_state": {"method": "r²SCAN+U", "program": "dft", "energy_above_hull_meV_per_atom": 51, "magnetic_order": "ferrimagnetic"}, "notes_on_the_results": {"notes": ["The conductivity would be 3% higher without four-phonon scattering, and unchanged in the relaxation-time approximation.", "Our own correction for the longest sound waves, which phono3py's mesh samples poorly, gives 15% of the conductivity.", "The grains' walls are taken to scatter every phonon. The conductivity in grains includes 0.29 W/(m K) of tunnelling, which was calculated again with the walls' scattering added to the modes' widths. The values by axis within one grain include tunnelling.", "By the fitted force constants, the lowest optical mode at Γ is 168 cm⁻¹, moving the atoms mostly along c, with 56% of its kinetic energy on Ni (31% on Ni2 and 25% on Ni1), 25% on Zr and 17% on Sn; and the lowest mode of the waves that double the cell, at q = (0, 1/2, 1), is 104 cm⁻¹, with 36% of its kinetic energy on Sn, 32% on Zr, 19% on Ni and 13% on O. A mode can be low because its atoms are heavy, so these shares needn't show which atom is held most loosely.", "A separate calculation of its harmonic spectrum, by frozen waves, found no imaginary mode at its own wavevectors.", "The remaining notes are on the crystal's structure and ground state.", "Its opposed Ni moments are equal, as in an antiferromagnet, and it counts as ferrimagnetic only because no symmetry relates their sites."]}, "run_times": {"this_property": ["Drawing of randomly displaced supercells: 2 s on 4 vCPUs (Intel Xeon).", "r²SCAN+U single point, 110 runs (spin-polarised): from 8 s (40 atoms, 9 k-points) to 52 s (50 atoms, 2×2×2 k-mesh) on 16 vCPUs, summing to 33 min.", "r²SCAN+U single point, 36 runs (30 atoms, spin-polarised): from 26 s (9 k-points) to 58 s (12 k-points) on 4 vCPUs (Intel Xeon), summing to 23 min.", "PBEsol+U single point, 2 runs (10 atoms, spin-polarised): 10 s (98 k-points) and 23 s (7×7×7 k-mesh) on 4 vCPUs (Intel Xeon).", "PBEsol+U relaxation (10 atoms, 98 k-points, spin-polarised, 5 steps): 15 s on 4 vCPUs (Intel Xeon).", "PBEsol+U single point with band energies (10 atoms, 7×7×7 k-mesh, bands at 92 k-points, spin-polarised): 13 s on 16 vCPUs (Intel Xeon).", "PBEsol+U single point with band energies (10 atoms, 7×7×7 k-mesh, bands at 33 k-points, spin-polarised): 39 s on 4 vCPUs (Intel Xeon).", "PBEsol+U DFPT permittivity and Born charges with their ground state (10 atoms, 98 k-points, further k-points of its own for the field's response, spin-polarised): 19 s on 16 vCPUs (Intel Xeon).", "phono3py and FourPhonon, phonon Boltzmann transport with three-phonon scattering and randomly sampled four-phonon processes, after a fit of force constants to given forces (10 atoms, 1,089 three-phonon q-points): 5.1 min on 16 vCPUs (Intel Xeon).", "Together these used 12 vCPU-hours."]}}